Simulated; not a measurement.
{"material": "P6₃/mmc La(0001) on Fm-3m LaMg₃(100)", "family": "joints between two conductors", "design": {"substrate": "LaMg3", "film": "La", "fit": 1}, "method": "One abrupt interface between two stoichiometric slabs in vacuum, at 0 K, with the film strained to the substrate. Indices are on the axes of each space group's standard setting. Each crystal was relaxed beforehand in r²SCAN+rVV10 in VASP. The learned potential PET-MAD ranked its faces and endings, and with D3 chose the arrangement, and but for magnetic metals and some other magnets set the film's thinning and inner displacements and each slab's far face, which DFT holds as they are. r²SCAN+rVV10 in our DFT code (PAW, 480 eV, dipole correction) relaxed up to 6 Å on each side of the interface, and the same atoms of each slab alone, for up to three pairs of endings. The values are those of the pair with the highest work of separation less the cost of its two cuts, which is the potential's less what the bare slabs gain in DFT.", "check_against_measurements": {"summary": "The works were compared with published values for 30 pairs. The 6 pairs of solid elements, whose values rest on estimated surface energies, were 0.27 J/m² off (root mean square), but the 24 of a metal on a carbide, nitride or boride, mostly measured as liquid drops and then raised by 28% (the median by which the solid metals' calculated surface energies exceed their liquids' measured surface tensions), were 1.3 J/m² too high on average, and their differences hardly beat predicting none (1.15 against 1.26 J/m²). The work functions of 41 faces, nearly all of elements, were 0.31 eV off, and 0.11 eV too low on average. Works between other compounds, and the distance, are unchecked. About a fifth of the library was added after this comparison: most of its magnets, ordered alloys and semimetals, every crystal of over 24 atoms, and those with Pr, Nd or a noble gas.", "properties": {"work of separation": {"bar": "missed, with an error in a change of 1.18 J/m², against a bar of 0.45 and 1.44 for predicting no change", "least_change_taken_as_resolved": "1.45 J/m²"}, "contact potential": {"bar": "missed, with an error in a change of 0.41 eV, against a bar of 0.30 and 0.82 for predicting no change", "least_change_taken_as_resolved": "0.45 eV"}}}, "warnings": ["Nothing tests how far the two crystals would react in time, or whether this interface could be grown. Other faces, endings or oxygen contents can give very different values."], "caution": "Some of these results are doubtful; see the notes after them.", "substrate": {"formula": "LaMg3", "space_group": "Fm-3m", "lattice_lengths_A": [7.47, 7.47, 7.47], "face": "(100)", "cells_in_the_ending": 1, "outer_planes_before_relaxing": "Mg₂, LaMg at 1.9 Å", "on_the_relaxed_bare_face": "each element's outermost atom lies at a depth of 0.0 Å for Mg and 2.0 Å for La", "bare_work_function_eV": 3.38}, "film": {"formula": "La", "space_group": "P6_3/mmc", "lattice_lengths_A": [3.75, 3.75, 11.956], "face": "(0001)", "cells_in_the_ending": 1, "outer_planes_before_relaxing": "La, La at 3.0 Å", "note": "The lattice lengths are the unstrained crystal's, and the bare levels the strained film's.", "bare_work_function_eV": 3.37}, "fit": "12 cells of La(0001) on 5 of LaMg₃(100), with [11-20] along [001], in 139.5 Å² and 128 atoms; the film is strained by −0.4% and −4.2% in the plane and +3.0% along its normal", "values": {"work_of_separation_J_per_m2": 1.62, "shortest_distance_across_A": 3.24, "contact_potential_eV": -0.0}, "standard_errors": {}, "definitions": {"work_of_separation_J_per_m2": "The energy to part the interface into two relaxed slabs, with the film still strained.", "shortest_distance_across_A": "The shortest distance between an atom of the substrate and one of the film.", "contact_potential_eV": "The film's work function less the substrate's, on the bare faces that join."}, "search": ["the learned potential PET-MAD, with D3's dispersion, relaxed 32 placings of 2 pairs of endings, and has a work of separation of 1.65 J/m² for this one", "LaMg₃ ends, before relaxing and in one cell of its face, in Mg₂, LaMg at 1.9 Å", "La ends, before relaxing and in one cell of its face, in La, La at 3.0 Å"], "other_endings": ["in the same DFT with LaMg₃ ending in LaMg, Mg₂ at 1.9 Å, which ranks 0.10 J/m² behind: contact potential +0.24 eV and work of separation 1.52 J/m², with a bare work function of 3.14 eV for LaMg₃ and La–La nearest across (its joined cell's furthest atom, of La, moved 1.00 Å)"], "bonding": "shortest distance across 3.24 Å (La–Mg, the film's atom first); contacts within 1.17 times their covalent radii and 0.7 Å of both atoms' shortest: La–Mg 30.8 per nm² at 3.24–3.83 Å, La–La 0.7 per nm² at 3.96 Å", "structure": {"cell_A": [[5.282, 5.282, 0.0], [-15.845, 10.564, 0.0], [0.0, 0.0, 38.4]], "symbols": "La Mg Mg Mg La Mg Mg Mg La Mg Mg Mg La Mg Mg Mg La Mg Mg Mg La Mg Mg Mg La Mg Mg Mg La Mg Mg Mg La Mg Mg Mg La Mg Mg Mg La Mg Mg Mg La Mg Mg Mg La Mg Mg Mg La Mg Mg Mg La Mg Mg Mg La Mg Mg Mg La Mg Mg Mg La Mg Mg Mg La Mg Mg Mg La Mg Mg Mg La La La La La La La La La La La La La La La La La La La La La La La La La La La La La La La La La La La La La La La La La La La La La La La La", "substrate_atoms": 80, "positions_from_the_learned_potential_A": [[-10.56, 10.56, 7.15], [-7.93, 13.2, 7.42], [-7.91, 10.56, 9.08], [-10.57, 13.2, 9.08], [-7.93, 13.21, 10.95], [-10.56, 10.56, 10.9], [-10.56, 13.2, 12.76], [-7.92, 10.56, 12.76], [-10.56, 10.56, 14.62], [-7.92, 13.2, 14.62], [-7.92, 10.54, 16.51], [-10.58, 13.22, 16.49], [-7.95, 13.21, 18.32], [-10.59, 10.61, 18.35], [-10.72, 13.5, 20.05], [-7.86, 10.61, 20.33], [-5.28, 5.28, 7.15], [-2.64, 7.92, 7.42], [-2.63, 5.28, 9.08], [-5.28, 7.92, 9.08], [-2.65, 7.92, 10.95], [-5.28, 5.28, 10.9], [-5.28, 7.92, 12.76], [-2.64, 5.28, 12.76], [-5.28, 5.28, 14.62], [-2.64, 7.92, 14.62], [-2.63, 5.2, 16.42], [-5.33, 7.91, 16.49], [-2.59, 7.85, 18.14], [-5.17, 5.17, 18.24], [-5.12, 7.65, 20.09], [-2.48, 5.32, 20.23], [-5.28, 10.56, 7.15], [-7.93, 7.92, 7.42], [-7.91, 5.28, 9.08], [-10.57, 7.92, 9.08], [-7.93, 7.92, 10.95], [-5.28, 10.56, 10.9], [-10.56, 7.92, 12.76], [-7.92, 5.28, 12.76], [-5.28, 10.56, 14.62], [-7.92, 7.92, 14.62], [-7.91, 5.33, 16.5], [-10.55, 7.92, 16.52], [-7.93, 7.93, 18.41], [-5.22, 10.52, 18.36], [-10.63, 7.92, 20.28], [-7.61, 5.1, 20.05], [-15.84, 10.56, 7.15], [2.64, 2.64, 7.42], [-13.19, 10.56, 9.08], [-0.0, 2.64, 9.08], [2.64, 2.64, 10.95], [-10.56, 15.84, 10.9], [0.0, 2.64, 12.76], [-13.2, 10.56, 12.76], [0.0, 0.0, 14.62], [2.64, 2.64, 14.62], [-13.21, 10.57, 16.49], [-0.08, 2.65, 16.41], [2.55, 2.71, 18.18], [-0.1, 0.12, 18.26], [0.01, 2.9, 20.25], [-13.42, 10.7, 20.07], [0.01, 5.28, 7.15], [-2.64, 2.64, 7.42], [2.65, 5.28, 9.08], [-0.0, 7.92, 9.08], [-2.65, 2.64, 10.95], [0.0, 5.28, 10.9], [0.0, 7.92, 12.76], [2.64, 5.28, 12.76], [-0.0, 5.28, 14.62], [-2.64, 2.64, 14.62], [2.64, 5.35, 16.43], [0.08, 7.92, 16.43], [-2.64, 2.64, 18.34], [-0.01, 5.29, 18.18], [-0.04, 7.72, 20.22], [2.43, 5.26, 20.24], [-6.93, 10.82, 31.25], [-8.17, 12.14, 28.55], [-12.47, 8.34, 25.99], [-8.44, 13.59, 22.5], [-9.57, 8.17, 31.25], [-10.81, 9.49, 28.55], [-9.85, 11.13, 25.78], [-10.88, 10.9, 22.07], [-3.41, 9.93, 31.25], [-4.65, 11.25, 28.55], [-8.67, 7.48, 25.93], [-10.65, 8.12, 23.54], [-2.52, 6.41, 31.25], [-3.77, 7.73, 28.55], [-2.44, 9.65, 25.28], [-4.82, 10.27, 22.1], [-6.05, 7.29, 31.25], [-7.29, 8.61, 28.55], [-5.79, 9.98, 25.8], [-7.79, 10.43, 23.6], [-5.17, 3.77, 31.25], [-6.41, 5.09, 28.55], [-5.21, 6.89, 25.38], [-7.54, 7.57, 22.41], [1.0, 5.53, 31.25], [-0.25, 6.85, 28.55], [0.71, 8.19, 25.31], [-2.66, 7.86, 22.6], [-1.64, 2.89, 31.25], [-2.89, 4.21, 28.55], [-1.96, 5.59, 25.33], [-5.13, 5.03, 22.33], [4.52, 4.65, 31.25], [3.27, 5.97, 28.55], [-0.64, 2.37, 25.27], [-2.66, 2.62, 22.66], [-10.45, 11.7, 31.25], [-11.69, 13.02, 28.55], [-10.8, 14.45, 25.5], [2.68, 2.74, 22.57], [1.88, 2.01, 31.25], [0.63, 3.33, 28.55], [1.95, 4.91, 25.35], [-0.06, 5.31, 22.7], [-13.09, 9.05, 31.25], [-14.33, 10.37, 28.55], [-13.19, 11.43, 25.21], [-0.12, 0.26, 22.23]], "relaxed_positions_A": [[-10.56, 10.56, 7.15], [-7.93, 13.2, 7.42], [-7.91, 10.56, 9.08], [-10.57, 13.2, 9.08], [-7.93, 13.21, 10.95], [-10.56, 10.56, 10.9], [-10.56, 13.2, 12.76], [-7.92, 10.56, 12.76], [-10.56, 10.56, 14.62], [-7.92, 13.2, 14.62], [-7.93, 10.52, 16.54], [-10.57, 13.21, 16.49], [-7.94, 13.22, 18.33], [-10.62, 10.61, 18.4], [-10.67, 13.41, 20.19], [-8.03, 10.66, 20.4], [-5.28, 5.28, 7.15], [-2.64, 7.92, 7.42], [-2.63, 5.28, 9.08], [-5.28, 7.92, 9.08], [-2.65, 7.92, 10.95], [-5.28, 5.28, 10.9], [-5.28, 7.92, 12.76], [-2.64, 5.28, 12.76], [-5.28, 5.28, 14.62], [-2.64, 7.92, 14.62], [-2.63, 5.21, 16.45], [-5.34, 7.92, 16.52], [-2.59, 7.87, 18.19], [-5.2, 5.19, 18.29], [-5.07, 7.63, 20.2], [-2.53, 5.31, 20.23], [-5.28, 10.56, 7.15], [-7.93, 7.92, 7.42], [-7.91, 5.28, 9.08], [-10.57, 7.92, 9.08], [-7.93, 7.92, 10.95], [-5.28, 10.56, 10.9], [-10.56, 7.92, 12.76], [-7.92, 5.28, 12.76], [-5.28, 10.56, 14.62], [-7.92, 7.92, 14.62], [-7.92, 5.33, 16.52], [-10.52, 7.93, 16.53], [-7.92, 7.9, 18.5], [-5.26, 10.53, 18.43], [-10.67, 7.98, 20.41], [-7.66, 5.05, 20.21], [-15.84, 10.56, 7.15], [2.64, 2.64, 7.42], [-13.19, 10.56, 9.08], [-0.0, 2.64, 9.08], [2.64, 2.64, 10.95], [-10.56, 15.84, 10.9], [0.0, 2.64, 12.76], [-13.2, 10.56, 12.76], [0.0, 0.0, 14.62], [2.64, 2.64, 14.62], [-13.21, 10.57, 16.5], [-0.04, 2.65, 16.45], [2.59, 2.69, 18.27], [-0.07, 0.08, 18.33], [0.03, 2.81, 20.29], [-13.4, 10.67, 20.18], [0.01, 5.28, 7.15], [-2.64, 2.64, 7.42], [2.65, 5.28, 9.08], [-0.0, 7.92, 9.08], [-2.65, 2.64, 10.95], [0.0, 5.28, 10.9], [0.0, 7.92, 12.76], [2.64, 5.28, 12.76], [0.0, 5.28, 14.62], [-2.64, 2.64, 14.62], [2.63, 5.33, 16.46], [0.07, 7.91, 16.45], [-2.62, 2.63, 18.37], [0.01, 5.29, 18.28], [-0.01, 7.82, 20.25], [2.52, 5.27, 20.31], [-7.78, 11.93, 31.57], [-9.02, 13.25, 28.87], [-12.67, 8.87, 26.05], [-8.44, 13.58, 22.71], [-10.42, 9.28, 31.57], [-11.67, 10.6, 28.87], [-10.09, 11.54, 26.03], [-10.98, 10.88, 22.33], [-4.26, 11.05, 31.57], [-5.5, 12.36, 28.87], [-8.88, 7.93, 26.19], [-10.59, 7.7, 23.7], [-3.38, 7.52, 31.57], [-4.62, 8.84, 28.87], [-2.76, 10.0, 25.58], [-5.04, 10.23, 22.17], [-6.9, 8.4, 31.57], [-8.14, 9.72, 28.87], [-6.24, 10.53, 26.16], [-7.95, 10.49, 23.7], [-6.02, 4.88, 31.57], [-7.26, 6.2, 28.87], [-5.34, 7.36, 25.53], [-7.66, 7.62, 22.44], [0.14, 6.64, 31.57], [-1.1, 7.96, 28.87], [0.48, 8.56, 25.65], [-2.51, 7.79, 22.79], [-2.5, 4.0, 31.57], [-3.74, 5.32, 28.87], [-2.24, 5.88, 25.65], [-5.05, 5.08, 22.37], [3.66, 5.76, 31.57], [2.42, 7.08, 28.87], [-0.96, 2.73, 25.71], [-2.64, 2.74, 22.79], [-11.3, 12.81, 31.57], [-12.55, 14.13, 28.87], [-10.95, 14.78, 25.74], [2.66, 2.77, 22.81], [1.02, 3.12, 31.57], [-0.22, 4.44, 28.87], [1.6, 5.35, 25.7], [-0.07, 5.33, 22.5], [-13.94, 10.16, 31.57], [-15.19, 11.48, 28.87], [-13.68, 12.03, 25.69], [-0.09, 0.27, 22.29]], "largest_force_eV_per_A": 0.065}, "notes_on_the_results": {"warnings": ["The joined cell has rearranged, moving an atom of La in La by 1.5 Å, and another search could end elsewhere.", "In the joined cell, through much of the slab of La, some distances between neighbours have changed by about 0.4 Å beyond any strain, so it may no longer have the structure that is named."]}, "run_times": ["structure search with the learned potential PET-MAD and D3 (128 atoms): 171 s on 16 vCPUs (AMD EPYC).", "r²SCAN+rVV10 relaxation of a slab in our DFT code, 4 runs (80 to 128 atoms): 53 to 2,890 s each on 16 vCPUs (AMD EPYC).", "r²SCAN+rVV10 single point of a slab in our DFT code, 4 runs (80 to 128 atoms): 30 to 367 s each on 16 vCPUs (AMD EPYC, Intel Xeon).", "r²SCAN+rVV10 relaxation of a slab in our DFT code (48 atoms): 668 s on 16 vCPUs (AMD EPYC).", "r²SCAN+rVV10 single point of a slab in our DFT code (48 atoms): 141 s on 16 vCPUs (AMD EPYC).", "r²SCAN+rVV10 relaxation of a slab in our DFT code, 2 runs (128 atoms): 1,744 to 4,092 s each on 16 vCPUs (AMD EPYC)."]}